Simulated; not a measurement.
{"material": "In₀.₁₈₇₅Al₀.₂₅Ga₀.₅₆₂₅N/GaN on GaN(0001)", "family": "junctions of wurtzite nitrides and oxides", "design": {"substrate": "GaN", "face": "0001", "first": "In0.1875Al0.25Ga0.5625N", "second": "GaN"}, "junction": "In₀.₁₈₇₅Al₀.₂₅Ga₀.₅₆₂₅N/GaN on GaN(0001)", "substrate": "GaN", "face": "0001", "method": "VASP. Each layer is strained to the substrate's lattice and relaxed in r²SCAN+rVV10. Its band edges are HSE06's, plus the shift that spin–orbit coupling gives the valence edge in r²SCAN. A superlattice of the two, relaxed in r²SCAN, lines them up. An alloy's conduction edge is the centre of its lowest unfolded valley.", "check_against_measurements": {"summary": "Against ten measured wurtzite junctions, all with GaN or ZnO as one side, changes in the barrier for holes were worse than predicting none. That comes from ScAlN on GaN, which missed a second-hand value (Jin et al., 2020, as quoted by Lonergan et al., 2026) by 0.79 eV. Our DFT code gives the same barrier within 0.01, and the cause is unchecked. Scandium was left out of these rules after that was seen. The other nine missed by 0.07 on average, where their measured barriers average only 0.11 and none is over 0.25, so they miss the bar too. Of four barriers for electrons, two came out at about half the measured value, and one at over twice it. Larger barriers are unchecked, and the gaps weren't scored.", "properties": {"barrier for electrons": {"bar": "missed, with only four measured junctions against the six needed, which were 0.18 eV off on barriers that average 0.33", "least_change_taken_as_resolved": "0.35 eV"}, "barrier for holes": {"bar": "missed, with an error in a change of 0.25 eV, or 0.09 without one junction with scandium, where predicting no change has 0.17 and the bar is half of that", "least_change_taken_as_resolved": "0.35 eV"}}, "failed": {"barrier for holes, counting one junction with scandium, which was then left out of the family": "an error in a change of 0.25 eV, against a bar of 0.09 and 0.17 for predicting no change"}}, "limits": "The atoms are at rest and the interfaces abrupt. Each layer is taken as coherent and uniform, whether or not it could be grown so. This method's gaps are mostly too small, by up to about 0.3 eV in cubic III–V compounds, 0.5 in cubic II–VI ones and 0.9 in ZnO, so it can close a narrow gap that is really open. On this polar face the layers' polarisation gives them fields. The barriers are the steps at the interfaces, without those. An alloy's small cell can split its top valence bands without any strain, which lifts its valence edge. The small cell also mixes the valleys, so the conduction edge can lie 0.3 eV above the cell's lowest level, and is then uncertain by about 0.1. The line-up is the mean over two cuts of the alloy's cell, of which the first is shown.", "definition": "A barrier is the step in energy that a carrier meets in passing from the first layer into the second, as the mean of the superlattice's two interfaces. For electrons it is the second layer's conduction edge less the first's, and for holes the first layer's valence edge less the second's.", "barriers_eV": {"HSE06": {"electrons": 0.218, "holes": -0.028}, "HSE06 with spin–orbit coupling": {"electrons": 0.218, "holes": -0.03}}, "alignment_as_calculated": "of type II, with electrons in the first layer and holes in the second, whose edges lie 3.00 eV apart, though its smaller barrier is near enough to zero for the method's error to change the type", "fields_along_0001_in_the_superlattices_layers_MV_per_cm": [-0.6, 0.8], "first_layer": {"material": "In0.1875Al0.25Ga0.5625N", "cell": "one special quasirandom structure of 32 atoms", "unstrained_a_by_Vegards_law_A": 3.229, "mean_strain_in_plane_percent": -1.46, "strain_along_growth_axis_percent": 0.92, "mean_tensile_stress_in_plane_GPa": -6.3, "mean_bond_lengths_A": {"Al–N": 1.893, "Ga–N": 1.949, "In–N": 2.092}, "band_gap_eV": {"HSE06": 3.034, "HSE06 with spin–orbit coupling": 3.034}, "HSE06_valleys_above_conduction_edge_eV": {"Γ": [0.0], "U": [2.18, 2.15, 2.18], "K": [2.88], "M": [3.2, 3.22, 3.28]}, "r2SCAN_splitting_of_top_two_valence_bands_by_strain_and_the_cells_low_symmetry_eV": 0.085, "structure_before_relaxing": {"cell_A": [[6.364, 0.0, 0.0], [-3.182, 5.511, 0.0], [0.0, 0.0, 10.548]], "symbols": ["Al", "N", "Ga", "N", "Ga", "N", "In", "N", "Ga", "N", "Al", "N", "Ga", "N", "Ga", "N", "In", "N", "Ga", "N", "Ga", "N", "Al", "N", "Ga", "N", "In", "N", "Ga", "N", "Al", "N"], "positions_A": [[0.0, 1.837, 1.319], [0.0, 1.837, 3.296], [1.591, 0.919, 3.956], [1.591, 0.919, 0.659], [0.0, 1.837, 6.593], [0.0, 1.837, 8.571], [1.591, 0.919, 9.23], [1.591, 0.919, 5.933], [-1.591, 4.593, 1.319], [-1.591, 4.593, 3.296], [0.0, 3.674, 3.956], [0.0, 3.674, 0.659], [-1.591, 4.593, 6.593], [-1.591, 4.593, 8.571], [0.0, 3.674, 9.23], [0.0, 3.674, 5.933], [3.182, 1.837, 1.319], [3.182, 1.837, 3.296], [4.773, 0.919, 3.956], [4.773, 0.919, 0.659], [3.182, 1.837, 6.593], [3.182, 1.837, 8.571], [4.773, 0.919, 9.23], [4.773, 0.919, 5.933], [1.591, 4.593, 1.319], [1.591, 4.593, 3.296], [3.182, 3.674, 3.956], [3.182, 3.674, 0.659], [1.591, 4.593, 6.593], [1.591, 4.593, 8.571], [3.182, 3.674, 9.23], [3.182, 3.674, 5.933]]}, "structure_after_relaxing": {"cell_A": [[6.364, 0.0, 0.0], [-3.182, 5.511, 0.0], [0.0, 0.0, 10.552]], "symbols": ["Al", "N", "Ga", "N", "Ga", "N", "In", "N", "Ga", "N", "Al", "N", "Ga", "N", "Ga", "N", "In", "N", "Ga", "N", "Ga", "N", "Al", "N", "Ga", "N", "In", "N", "Ga", "N", "Al", "N"], "positions_A": [[-0.016, 1.835, 1.348], [-0.021, 1.877, 3.282], [1.57, 0.905, 3.978], [1.463, 0.895, 0.791], [-0.013, 1.855, 6.557], [-0.13, 1.883, 8.488], [1.563, 0.917, 9.242], [1.589, 0.907, 5.965], [-1.584, 4.586, 1.32], [-1.48, 4.615, 3.27], [-0.0, 3.684, 3.914], [0.002, 3.62, 0.664], [-1.559, 4.572, 6.61], [-1.598, 4.465, 8.538], [-0.006, 3.655, 9.242], [0.015, 3.68, 5.84], [3.223, 1.851, 1.33], [3.179, 1.739, 3.423], [4.776, 0.897, 3.985], [4.923, 0.903, 0.541], [3.202, 1.816, 6.632], [3.306, 1.892, 8.593], [4.795, 0.925, 9.2], [4.779, 0.892, 5.939], [1.595, 4.614, 1.246], [1.458, 4.634, 3.208], [3.155, 3.716, 4.029], [3.194, 3.792, 0.526], [1.562, 4.591, 6.656], [1.606, 4.611, 8.621], [3.195, 3.682, 9.177], [3.17, 3.675, 6.127]]}}, "second_layer": {"material": "GaN", "cell": "four atoms", "unstrained_a_by_Vegards_law_A": 3.182, "mean_strain_in_plane_percent": 0.0, "strain_along_growth_axis_percent": -0.0, "mean_tensile_stress_in_plane_GPa": 0.0, "mean_bond_lengths_A": {"Ga–N": 1.947}, "band_gap_eV": {"HSE06": 3.224, "HSE06 with spin–orbit coupling": 3.223}, "HSE06_valleys_above_conduction_edge_eV": {"Γ": [-0.0], "U": [2.18, 2.18, 2.18], "K": [3.11], "M": [3.15, 3.15, 3.15]}, "r2SCAN_splitting_of_top_two_valence_bands_eV": 0.004, "structure_before_relaxing": {"cell_A": [[3.182, 0.0, 0.0], [-1.591, 2.756, 0.0], [0.0, 0.0, 5.181]], "symbols": ["Ga", "N", "Ga", "N"], "positions_A": [[0.0, 1.837, 1.295], [0.0, 1.837, 3.238], [1.591, 0.919, 3.886], [1.591, 0.919, 0.648]]}, "structure_after_relaxing": {"cell_A": [[3.182, 0.0, 0.0], [-1.591, 2.756, 0.0], [0.0, 0.0, 5.181]], "symbols": ["Ga", "N", "Ga", "N"], "positions_A": [[0.0, 1.837, 1.291], [0.0, 1.837, 3.243], [1.591, 0.919, 3.881], [1.591, 0.919, 0.652]]}}, "superlattice_before_relaxing": {"cell_A": [[6.364, 0.0, 0.0], [-3.182, 5.511, 0.0], [0.0, 0.0, 31.371]], "symbols": ["Al", "N", "Ga", "N", "Ga", "N", "In", "N", "Ga", "N", "Al", "N", "Ga", "N", "Ga", "N", "In", "N", "Ga", "N", "Ga", "N", "Al", "N", "Ga", "N", "In", "N", "Ga", "N", "Al", "N", "Al", "N", "Ga", "N", "Ga", "N", "Al", "N", "In", "N", "Ga", "N", "Ga", "N", "In", "N", "Ga", "N", "Ga", "N", "Ga", "N", "Ga", "N", "Ga", "N", "Ga", "N", "Ga", "N", "Ga", "N", "Ga", "N", "Ga", "N", "Ga", "N", "Ga", "N", "Ga", "N", "Ga", "N", "Ga", "N", "Ga", "N", "Ga", "N", "Ga", "N", "Ga", "N", "Ga", "N", "Ga", "N", "Ga", "N", "Ga", "N", "Ga", "N"], "positions_A": [[-0.016, 1.835, 1.348], [-0.021, 1.877, 3.282], [1.57, 0.905, 3.978], [1.463, 0.895, 0.791], [-0.013, 1.855, 6.557], [-0.13, 1.883, 8.488], [1.563, 0.917, 9.242], [1.589, 0.907, 5.965], [-1.584, 4.586, 1.32], [-1.48, 4.615, 3.27], [-0.0, 3.684, 3.914], [0.002, 3.62, 0.664], [-1.559, 4.572, 6.61], [-1.598, 4.465, 8.538], [-0.006, 3.655, 9.242], [0.015, 3.68, 5.84], [3.223, 1.851, 1.33], [3.179, 1.739, 3.423], [4.776, 0.897, 3.985], [4.923, 0.903, 0.541], [3.202, 1.816, 6.632], [3.306, 1.892, 8.593], [4.795, 0.925, 9.2], [4.779, 0.892, 5.939], [1.595, 4.614, 1.246], [1.458, 4.634, 3.208], [3.155, 3.716, 4.029], [3.194, 3.792, 0.526], [1.562, 4.591, 6.656], [1.606, 4.611, 8.621], [3.195, 3.682, 9.177], [3.17, 3.675, 6.127], [-0.016, 1.835, 11.9], [-0.021, 1.877, 13.834], [1.57, 0.905, 14.529], [1.463, 0.895, 11.343], [-1.584, 4.586, 11.872], [-1.48, 4.615, 13.822], [-0.0, 3.684, 14.466], [0.002, 3.62, 11.216], [3.223, 1.851, 11.882], [3.179, 1.739, 13.975], [4.776, 0.897, 14.537], [4.923, 0.903, 11.093], [1.595, 4.614, 11.798], [1.458, 4.634, 13.76], [3.155, 3.716, 14.581], [3.194, 3.792, 11.078], [0.0, 1.837, 17.119], [-0.0, 1.837, 19.071], [1.591, 0.919, 19.709], [1.591, 0.919, 16.48], [0.0, 1.837, 22.299], [-0.0, 1.837, 24.251], [1.591, 0.919, 24.89], [1.591, 0.919, 21.661], [0.0, 1.837, 27.48], [-0.0, 1.837, 29.432], [1.591, 0.919, 30.071], [1.591, 0.919, 26.842], [-1.591, 4.593, 17.119], [-1.591, 4.593, 19.071], [-0.0, 3.674, 19.709], [0.0, 3.674, 16.48], [-1.591, 4.593, 22.299], [-1.591, 4.593, 24.251], [-0.0, 3.674, 24.89], [0.0, 3.674, 21.661], [-1.591, 4.593, 27.48], [-1.591, 4.593, 29.432], [-0.0, 3.674, 30.071], [0.0, 3.674, 26.842], [3.182, 1.837, 17.119], [3.182, 1.837, 19.071], [4.773, 0.919, 19.709], [4.773, 0.919, 16.48], [3.182, 1.837, 22.299], [3.182, 1.837, 24.251], [4.773, 0.919, 24.89], [4.773, 0.919, 21.661], [3.182, 1.837, 27.48], [3.182, 1.837, 29.432], [4.773, 0.919, 30.071], [4.773, 0.919, 26.842], [1.591, 4.593, 17.119], [1.591, 4.593, 19.071], [3.182, 3.674, 19.709], [3.182, 3.674, 16.48], [1.591, 4.593, 22.299], [1.591, 4.593, 24.251], [3.182, 3.674, 24.89], [3.182, 3.674, 21.661], [1.591, 4.593, 27.48], [1.591, 4.593, 29.432], [3.182, 3.674, 30.071], [3.182, 3.674, 26.842]]}, "superlattice_after_relaxing": {"cell_A": [[6.364, 0.0, 0.0], [-3.182, 5.511, 0.0], [0.0, 0.0, 31.371]], "symbols": ["Al", "N", "Ga", "N", "Ga", "N", "In", "N", "Ga", "N", "Al", "N", "Ga", "N", "Ga", "N", "In", "N", "Ga", "N", "Ga", "N", "Al", "N", "Ga", "N", "In", "N", "Ga", "N", "Al", "N", "Al", "N", "Ga", "N", "Ga", "N", "Al", "N", "In", "N", "Ga", "N", "Ga", "N", "In", "N", "Ga", "N", "Ga", "N", "Ga", "N", "Ga", "N", "Ga", "N", "Ga", "N", "Ga", "N", "Ga", "N", "Ga", "N", "Ga", "N", "Ga", "N", "Ga", "N", "Ga", "N", "Ga", "N", "Ga", "N", "Ga", "N", "Ga", "N", "Ga", "N", "Ga", "N", "Ga", "N", "Ga", "N", "Ga", "N", "Ga", "N", "Ga", "N"], "positions_A": [[-0.002, 1.838, 1.326], [-0.001, 1.882, 3.268], [1.575, 0.916, 3.995], [1.45, 0.9, 0.633], [-0.015, 1.86, 6.555], [-0.13, 1.884, 8.483], [1.565, 0.918, 9.226], [1.588, 0.912, 5.973], [-1.582, 4.617, 1.308], [-1.469, 4.641, 3.261], [-0.0, 3.689, 3.915], [-0.005, 3.633, 0.681], [-1.561, 4.574, 6.607], [-1.596, 4.465, 8.532], [-0.003, 3.657, 9.23], [0.01, 3.682, 5.838], [3.178, 1.831, 1.329], [3.177, 1.743, 3.423], [4.784, 0.911, 3.975], [4.907, 0.902, 0.633], [3.205, 1.823, 6.624], [3.308, 1.895, 8.585], [4.796, 0.926, 9.188], [4.781, 0.901, 5.931], [1.575, 4.616, 1.299], [1.459, 4.639, 3.243], [3.172, 3.724, 4.013], [3.18, 3.798, 0.638], [1.562, 4.595, 6.64], [1.609, 4.614, 8.607], [3.196, 3.684, 9.165], [3.172, 3.679, 6.115], [-0.014, 1.835, 11.879], [-0.02, 1.877, 13.808], [1.569, 0.902, 14.489], [1.465, 0.895, 11.328], [-1.58, 4.584, 11.851], [-1.474, 4.61, 13.797], [-0.0, 3.677, 14.45], [0.006, 3.62, 11.201], [3.227, 1.851, 11.859], [3.184, 1.737, 13.951], [4.782, 0.9, 14.515], [4.926, 0.901, 11.079], [1.598, 4.613, 11.785], [1.461, 4.63, 13.751], [3.165, 3.714, 14.557], [3.194, 3.793, 11.064], [0.002, 1.837, 17.1], [0.001, 1.833, 19.06], [1.588, 0.91, 19.722], [1.58, 0.897, 16.459], [-0.0, 1.83, 22.317], [-0.001, 1.835, 24.264], [1.594, 0.919, 24.898], [1.588, 0.914, 21.67], [-0.001, 1.846, 27.469], [-0.002, 1.853, 29.408], [1.565, 0.922, 30.069], [1.594, 0.923, 26.848], [-1.562, 4.584, 17.142], [-1.575, 4.586, 19.089], [-0.001, 3.66, 19.738], [0.006, 3.666, 16.379], [-1.595, 4.587, 22.306], [-1.595, 4.593, 24.256], [-0.0, 3.677, 24.889], [-0.0, 3.666, 21.681], [-1.589, 4.596, 27.483], [-1.585, 4.598, 29.43], [-0.003, 3.673, 30.086], [-0.001, 3.682, 26.835], [3.18, 1.798, 17.134], [3.182, 1.813, 19.084], [4.776, 0.912, 19.722], [4.784, 0.894, 16.473], [3.182, 1.834, 22.303], [3.181, 1.838, 24.254], [4.769, 0.919, 24.898], [4.776, 0.915, 21.67], [3.18, 1.841, 27.503], [3.18, 1.844, 29.467], [4.795, 0.923, 30.068], [4.767, 0.923, 26.848], [1.564, 4.582, 17.154], [1.576, 4.585, 19.096], [3.183, 3.662, 19.698], [3.181, 3.665, 16.657], [1.595, 4.587, 22.305], [1.593, 4.593, 24.255], [3.181, 3.673, 24.901], [3.182, 3.668, 21.656], [1.586, 4.596, 27.484], [1.581, 4.598, 29.432], [3.18, 3.703, 30.072], [3.181, 3.676, 26.853]]}, "run_times": ["r²SCAN+rVV10 relaxation of a strained layer in VASP, 2 runs (4 to 32 atoms): 84 to 1,274 s each on 16 vCPUs (AMD EPYC, Intel Xeon).", "r²SCAN and HSE06 levels of a strained layer in VASP, 2 runs (4 to 32 atoms): 319 to 3,647 s each on 16 vCPUs (AMD EPYC).", "r²SCAN levels of a strained layer, without and with spin–orbit coupling, in VASP, 2 runs (4 to 32 atoms): 88 to 791 s each on 16 vCPUs (AMD EPYC).", "r²SCAN relaxation of the superlattice in VASP, 2 runs (96 atoms): 1,718 to 4,339 s each on 60 vCPUs (AMD EPYC)."]}